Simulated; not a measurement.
{"formula": "CaLaSbTe", "space_group": "R3m", "property": "refractive index and optical absorption", "method": {"name": "r²SCAN+rVV10 by independent particles, moved to HSE06's gap, without excitons, local fields, phonons or spin–orbit coupling", "program": "dft", "known_error": "In our tests on 54 crystals with direct gaps over 1.2 eV, it missed the refractive index measured below the gap by 3% on average, while Abbe numbers were about a quarter too high, and absorption near the edge was often only half the measured."}, "notes": ["r²SCAN+rVV10 misplaces the f levels of La, so the transitions from or to them are unreliable.", "Coordinates of k are in the reciprocal axes of the conventional cell.", "The remaining notes are on the crystal's structure and ground state.", "Without spin–orbit coupling, a narrow gap in r²SCAN+rVV10 of a compound of Sb, Te, Hg or Tl can be too wide as well as too narrow.", "With spin–orbit coupling a gap in r²SCAN+rVV10 is usually too narrow, so it needn't be nearer the real one than the gap without."], "caution": "Some of these results are doubtful; see the notes after them.", "structure": {"cell": {"a": 4.59, "c": 22.221}, "sites": [["Ca", "3a", 0, 0, 0], ["La", "3a", 0, 0, 0.4921], ["Sb", "3a", 0, 0, 0.7462], ["Te", "3a", 0, 0, 0.2485]], "relaxed_in": "r²SCAN+rVV10", "starting_structure": "a calculated one from the Alexandria database"}, "values": {"refractive_index_at_long_wavelengths": 3.09, "electronic_permittivity": 9.53, "refractive_index_at_589_nm": 3.69, "refractive_index_at_589_nm_by_polarisation": {"across c": 3.72, "along c": 3.64}, "birefringence_at_long_wavelengths": 0.089, "birefringence_at_589_nm": 0.085, "abbe_number": null, "onset_of_direct_absorption_at_1_per_μm_eV": 1.53, "onset_above_band_gap_eV": 0.71, "onset_of_direct_absorption_at_10_per_μm_eV": 1.73, "direct_absorption_at_589_nm_per_μm": 20, "efficiency_of_an_ideal_solar_cell_0.5_μm_thick_by_direct_absorption_percent": 13.1}, "ground_state": {"method": "r²SCAN+rVV10", "program": "dft", "energy_above_hull_meV_per_atom": 62, "magnetic_order": "none"}, "notes_on_the_results": {"notes": ["Every transition is moved up by 0.27 eV, which makes the least direct gap 1.53 eV, as in HSE06. The band gap in HSE06 is 0.81 eV, and without phonons nothing is absorbed between the two.", "The transition across r²SCAN+rVV10's least direct gap, at the zone-boundary point k = (0, 0.5, 1), is allowed: its Kane energy 2|p|²/m is 1.12 eV, as a mean over polarisations (1.7 across c and 0.00 along c). Another strong transition lies only 0.14 eV higher, and isn't counted.", "The polarisations' onsets lie close together: their spread, from where one reaches 1 per μm to where all do, is 0.08 eV.", "Up to 9 eV, the mean ε₂, smoothed by 0.1 eV, has peaks of 9.5 at 2.5 eV, 9.2 at 3.5 eV, 10 at 5.1 eV and 9.0 at 5.8 eV.", "Light of 589 nm lies above the direct gap, so the index there is the real part of a complex one, which we haven't tested and which can change fast with the wavelength. The mean index doesn't rise from 656 nm to 486, where it is 3.77 and 3.29, so it has no Abbe number.", "Sunlight (AM1.5G) offers 53.7 mA/cm² above the band gap of 0.81 eV, of which a film 500 nm thick on a mirror, with no reflection at its front, absorbs 27.8 by direct transitions. With only the radiative loss of a perfect absorber with that gap, a film's efficiency would be 13.1%. With so indirect a gap a real film also absorbs with a phonon's help, as silicon does, and could be far more efficient.", "Spin–orbit coupling, which is left out, narrows the least direct gap by 0.13 eV, and may move the onsets by as much.", "The onsets share the error of HSE06's gap. In our tests on 27 semiconductors to which it gave under 1 eV, HSE06 missed the measured gap by 0.2 eV on average."]}, "run_times": {"this_property": ["HSE06 single point (4 atoms, 108 k-points): 11 s on 16 vCPUs (AMD EPYC).", "r²SCAN+rVV10 single point with independent-particle optics, 2 runs (4 atoms, 256 k-points): 23 s (1 k-point for the optics, 25 empty bands) and 10 min (41 empty bands, k·p interpolation between the k-points) on 4 vCPUs (AMD EPYC).", "Together these used 46 vCPU-minutes."]}}